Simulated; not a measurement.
{"formula": "Li4HoEr3S8", "space_group": "R-3m", "property": "Bader charges", "method": {"name": "r²SCAN, with Bader's analysis of the density", "program": "our DFT code", "known_error": "In our tests on ten compounds of lanthanides with 4f in the core, our DFT code's charge on the lanthanide was 0.03 to 0.08 e higher than VASP's, and no other element's differed by more."}, "notes": ["A Bader charge is not an oxidation state: in a salt it's usually smaller, and in an alloy it also counts how the atoms share the space.", "Our own script averages the atoms' charges, and gives any maximum of the density on a bond between two like atoms of a non-metal or metalloid to those atoms.", "The remaining notes are on the crystal's structure and ground state.", "Ho and Er are calculated as trivalent, with their 4f electrons held in the core, so those moments and levels are left out. Their PAW files are pslibrary's, regenerated with an added f projector that was set by agreement with VASP.", "The gap in r²SCAN is usually too narrow, but the 4f levels that are left out, above all Pr's and Tb's, can really lie inside a wide gap, and make the real one narrower still."], "structure": {"cell": {"a": 7.738, "c": 18.474}, "sites": [["Li", "3a", 0, 0, 0], ["Li", "9e", 0.5, 0, 0], ["Ho", "3b", 0, 0, 0.5], ["Er", "9d", 0.5, 0, 0.5], ["S", "6c", 0, 0, 0.2492], ["S", "18h", 0.1662, 0.8338, 0.084]], "relaxed_in": "r²SCAN", "starting_structure": "a calculated one from the Alexandria database"}, "values": {"mean_charges_e": {"Li": 0.91, "Ho": 1.95, "Er": 1.96, "S": -1.43}, "mean_basin_volumes_Å3": {"Li": 3.9, "Ho": 14.8, "Er": 14.4, "S": 30.7}}, "ground_state": {"method": "r²SCAN", "program": "our DFT code", "energy_above_hull_meV_per_atom": 0, "magnetic_order_without_4f_moments": "none"}, "run_times": {"this_property": ["Our DFT code, r²SCAN single point with Bader charges (16 atoms, 5×5×5 k-mesh): 45 s on 4 vCPUs (Intel Xeon)."]}}